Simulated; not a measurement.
{"material": "amorphous As₃₉Ge₆Te₅₅", "family": "selector and phase-change alloys", "design": {"base": "Te", "second": "As", "second_percent": 39, "third": "Ge", "third_percent": 6, "fourth": null, "fourth_percent": 0}, "nominal_atomic_percent": {"As": 39.0, "Ge": 6.0, "Te": 55.0}, "method": "One cell of this glass, which learned potentials quenched from the melt and DFT then relaxed. One cell's values scatter about the glass's. The melts were cooled under a load, which was chosen to bring six trial glasses near their measured densities. So fast a quench leaves more disorder than a real glass has, and the composition may really crystallise or unmix. VASP then calculated the cells in r²SCAN+rVV10 at one k-point, without spin. A cell counts as relaxed if no force is over 0.15 eV/Å. A learned potential proposes how the ions follow a strain or a field, and directions in which it slides are pinned. That can leave one cell's modulus a fifth too high. The moduli are Voigt's averages, an upper bound. Neighbours are counted within 0.4 Å of the sum of their covalent radii but not across four-membered rings, and their means are over the atoms. The mean bond length averages each kind of bond's median. The formation energy is from the elements' crystals and molecules, whose runs had their own cutoff and k-meshes, with no correction. The electrons' responses are plain r²SCAN's. The spectrum is of independent electrons on a finer mesh, with the empty bands raised by HSE06's shift. Tauc's line is fitted where α is 100,000 to 400,000 per cm. The index is at 1550 nm, from that spectrum alone. The index leaves out the defects' absorption, below the Tauc gap or under 0.25 eV in r²SCAN. A nearly gapless cell's index can be a fifth from the others'.", "check_against_measurements": {"summary": "Against measurements on chalcogenide films and glasses, this method's mean error, and its root-mean-square error in a change, were: density 3% low and 4% (32 cases, and 1 with no value); Young's modulus 14% low and 20% (32 cases); index 7% high and 11% (18 cases); dielectric constant κ 4% high and 24% (8 cases, and 2 with no value); Tauc gap 22% low and 29% (27 cases). Over amorphous materials of all sorts, they were 1% high and 2% for 50 bond lengths, and 1% high and 13% for 53 coordination numbers. Between like materials the Tauc gap did no better than predicting no change. There were too few cases to judge dielectric constant κ. No formation energy or thermal conductivity was compared.", "properties": {"density": {"bar": "met", "least_change_taken_as_resolved": "10%"}, "Young's modulus": {"bar": "missed, with an error in a change of 20%, against a bar of 13% and 44% for predicting no change", "least_change_taken_as_resolved": "22%"}, "refractive index": {"bar": "missed, with an error in a change of 11%, against a bar of 3.5% and 22% for predicting no change", "least_change_taken_as_resolved": "13%"}, "mean bond length": {"bar": "missed, with an error in a change of 2.7% among films, against a bar of 2% and 22% for predicting no change", "least_change_taken_as_resolved": "4%"}, "mean coordination number": {"bar": "missed, with an error in a change of 13% (15% among films), against a bar of 10% and 69% for predicting no change", "least_change_taken_as_resolved": "17%"}}, "failed": {"Tauc gap, between like materials": "an error in a change of 29%, against a bar of 9% and 24% for predicting no change"}}, "atoms_in_the_cell": {"As": 40, "Ge": 6, "Te": 56}, "density_g_per_cm3": 5.362, "youngs_modulus_gpa": 19.415, "mean_coordination": 2.569, "mean_bond_length_angstrom": 2.643, "formation_energy_ev_per_atom": 0.121, "bulk_modulus_gpa": 18.024, "shear_modulus_gpa": 7.351, "failures": [], "structure_from_the_learned_potential": {"cubic_cell_side_angstrom": 14.749, "positions_angstrom": {"As": [[3.469, 7.955, 3.096], [7.414, 0.389, 6.021], [4.733, 4.339, 13.494], [5.759, 12.422, 4.462], [3.124, 7.552, 12.181], [13.65, 11.645, 7.663], [5.607, 9.756, 13.851], [12.833, 12.632, 14.485], [8.406, 12.921, 6.713], [11.194, 3.046, 1.668], [13.029, 0.563, 3.164], [5.538, 7.476, 12.926], [1.963, 1.657, 6.696], [12.558, 5.693, 14.045], [2.81, 3.6, 7.901], [13.323, 2.985, 11.207], [10.493, 8.122, 8.441], [3.342, 2.886, 10.21], [12.696, 10.91, 9.85], [9.287, 1.204, 4.607], [5.178, 6.265, 0.266], [8.118, 10.07, 13.244], [8.789, 2.439, 12.278], [6.19, 0.002, 3.887], [6.629, 6.341, 3.007], [4.148, 12.911, 12.039], [0.93, 13.247, 1.674], [0.221, 0.835, 1.719], [13.349, 3.705, 0.577], [3.693, 13.834, 9.755], [2.875, 7.064, 0.905], [12.415, 10.339, 0.584], [13.284, 7.698, 2.461], [0.879, 3.201, 5.088], [8.35, 14.39, 2.803], [1.88, 1.895, 3.235], [13.201, 2.767, 5.382], [4.329, 5.779, 3.921], [14.364, 7.093, 0.263], [13.916, 9.201, 13.735]], "Ge": [[11.25, 11.156, 3.881], [7.951, 3.361, 4.551], [9.396, 4.628, 0.962], [13.476, 9.344, 6.779], [6.773, 5.45, 7.392], [7.933, 1.101, 0.906]], "Te": [[10.126, 2.639, 7.169], [4.464, 6.786, 6.322], [2.297, 5.117, 12.868], [12.737, 13.366, 10.833], [3.371, 13.821, 0.862], [1.11, 10.203, 10.873], [1.642, 12.303, 12.6], [8.209, 9.295, 5.802], [8.134, 4.74, 13.349], [6.182, 0.581, 13.869], [14.195, 10.173, 2.504], [5.593, 12.288, 8.492], [7.202, 3.486, 1.957], [10.862, 13.043, 5.807], [0.831, 5.289, 8.27], [13.169, 7.827, 8.896], [0.255, 6.648, 4.211], [1.381, 0.998, 10.66], [8.709, 14.0, 9.158], [5.507, 4.994, 9.901], [9.097, 7.141, 10.548], [0.157, 0.511, 8.242], [1.621, 12.837, 4.177], [4.269, 11.572, 2.41], [5.191, 10.614, 11.321], [10.728, 12.513, 12.891], [1.431, 11.276, 8.364], [11.152, 0.52, 8.969], [5.28, 1.167, 9.697], [1.022, 8.895, 5.599], [5.896, 8.878, 2.473], [5.776, 3.207, 5.97], [11.501, 13.666, 1.777], [3.614, 6.954, 9.611], [8.653, 10.528, 3.221], [9.546, 7.074, 1.887], [8.653, 11.908, 0.23], [11.947, 8.708, 12.077], [2.559, 9.463, 14.685], [13.938, 13.824, 5.157], [4.006, 2.342, 0.312], [10.165, 10.642, 9.103], [5.403, 9.395, 6.26], [10.894, 3.977, 11.548], [11.448, 8.759, 5.282], [7.256, 8.286, 8.833], [13.07, 4.125, 7.631], [1.998, 4.002, 1.703], [9.712, 8.035, 13.882], [10.11, 1.271, 14.23], [8.444, 6.003, 5.024], [13.845, 5.518, 11.73], [13.88, 1.875, 13.511], [8.943, 4.428, 8.909], [4.107, 13.314, 6.341], [12.104, 4.595, 3.773]]}}, "structure_relaxed_by_dft": {"cubic_cell_side_angstrom": 14.851, "positions_angstrom": {"As": [[3.593, 7.999, 3.15], [7.565, 0.386, 6.109], [4.768, 4.361, 13.504], [5.912, 12.402, 4.524], [3.187, 7.668, 12.227], [13.797, 11.721, 7.677], [5.649, 9.81, 13.912], [12.944, 12.71, 14.594], [8.552, 13.062, 6.853], [11.301, 3.151, 1.728], [13.14, 0.662, 3.122], [5.62, 7.533, 12.927], [1.944, 1.654, 6.659], [12.696, 5.695, 14.09], [2.758, 3.602, 7.911], [13.372, 2.928, 11.25], [10.599, 8.177, 8.643], [3.185, 2.944, 10.257], [12.888, 11.035, 9.892], [9.361, 1.288, 4.631], [5.393, 6.267, 0.182], [8.102, 10.265, 13.275], [8.858, 2.403, 12.321], [6.354, 14.727, 3.963], [6.626, 6.338, 3.057], [4.035, 13.049, 12.181], [0.941, 13.401, 1.694], [0.244, 0.929, 1.702], [13.468, 3.707, 0.589], [3.674, 13.99, 9.869], [3.099, 7.037, 0.934], [12.481, 10.433, 0.62], [13.463, 7.755, 2.464], [0.849, 3.293, 5.104], [8.523, 14.545, 2.817], [1.875, 2.027, 3.235], [13.255, 2.855, 5.316], [4.358, 5.82, 4.044], [14.503, 7.156, 0.201], [13.879, 9.246, 13.803]], "Ge": [[11.358, 11.212, 4.079], [7.831, 3.296, 4.532], [9.45, 4.673, 0.943], [13.626, 9.378, 6.899], [6.676, 5.133, 7.402], [7.998, 1.124, 0.915]], "Te": [[10.152, 2.66, 7.254], [4.625, 6.855, 6.493], [2.334, 5.312, 13.116], [12.781, 13.5, 10.876], [3.437, 13.862, 0.951], [1.292, 10.132, 10.797], [1.541, 12.23, 12.551], [8.266, 9.337, 5.939], [8.113, 4.647, 13.446], [6.217, 0.569, 13.988], [14.372, 10.228, 2.459], [5.583, 12.48, 8.618], [7.194, 3.529, 1.957], [10.998, 13.206, 5.958], [0.729, 5.271, 8.206], [13.27, 7.906, 9.076], [0.288, 6.74, 4.256], [1.274, 1.022, 10.628], [8.732, 14.099, 9.321], [5.494, 4.994, 9.934], [9.073, 7.251, 10.715], [0.134, 0.459, 8.142], [1.627, 13.059, 4.199], [4.443, 11.657, 2.436], [5.278, 10.85, 11.437], [10.848, 12.596, 13.0], [1.496, 11.352, 8.339], [11.176, 0.519, 9.178], [5.194, 1.285, 9.902], [1.082, 8.984, 5.664], [6.039, 8.895, 2.459], [5.617, 3.135, 5.987], [11.638, 13.775, 1.794], [3.61, 6.978, 9.616], [8.772, 10.572, 3.407], [9.54, 7.151, 1.823], [8.695, 12.013, 0.218], [11.933, 8.545, 12.243], [2.621, 9.37, 14.775], [14.021, 13.986, 5.148], [4.057, 2.345, 0.182], [10.349, 10.727, 9.194], [5.474, 9.502, 6.238], [10.89, 3.962, 11.498], [11.577, 8.782, 5.42], [7.291, 8.645, 9.202], [13.077, 4.049, 7.65], [2.057, 4.136, 1.658], [9.577, 8.063, 13.9], [10.186, 1.312, 14.335], [8.367, 5.866, 5.074], [13.977, 5.421, 11.759], [13.906, 1.852, 13.602], [8.936, 4.503, 8.915], [4.222, 13.411, 6.343], [12.223, 4.766, 3.725]]}}, "run_times": ["melt and quench on a learned NEP in LAMMPS, and an anneal on PET-MAD-S 1.6, 6 runs (98 to 102 atoms): 695 to 932 s each on 4 vCPUs (AMD EPYC, Intel Xeon).", "r²SCAN+rVV10 relaxation in VASP, 6 runs (98 to 102 atoms): 860 to 1,870 s each on 16 vCPUs (AMD EPYC, Intel Xeon).", "r²SCAN response to a field in VASP, 3 runs (98 to 102 atoms): 2,110 to 3,707 s each on 16 vCPUs (AMD EPYC, Intel Xeon).", "r²SCAN+rVV10 force constants in VASP, 3 runs (98 to 102 atoms): 451 to 1,111 s each on 16 vCPUs (AMD EPYC, Intel Xeon).", "r²SCAN+rVV10 elastic constants in VASP, 6 runs (98 to 102 atoms): 916 to 2,270 s each on 16 vCPUs (AMD EPYC, Intel Xeon).", "HSE06 levels in VASP, 4 runs (98 to 102 atoms): 221 to 264 s each on 16 vCPUs (AMD EPYC, Intel Xeon).", "r²SCAN optical spectrum in VASP, 4 runs (98 to 102 atoms): 525 to 979 s each on 16 vCPUs (AMD EPYC, Intel Xeon).", "r²SCAN response to a field in VASP, with no result: 7,334 s on 16 vCPUs (AMD EPYC)."]}